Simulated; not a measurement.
{"formula": "BaCaFeSe3", "space_group": "Cmcm", "property": "refractive index and optical absorption", "method": {"name": "r²SCAN+rVV10 by independent particles, moved to HSE06's gap, without excitons, local fields, phonons or spin–orbit coupling", "program": "dft", "known_error": "We have no test on magnets, and in our tests on 54 other crystals with direct gaps over 1.2 eV, it missed the refractive index measured below the gap by 3% on average."}, "notes": ["HSE06 can open a false gap in a magnetic chalcogenide, pnictide or intermetallic compound of V, Cr, Fe, Co or Ni that is really a metal, or make a real gap far too wide: in one of our tests three times the measured one.", "The onsets share the error of HSE06's gap. In our tests on 44 magnetic insulators of 3d metals, HSE06 missed the measured gap, mostly an edge of absorption, by 0.7 eV on average, and was usually too wide.", "Coordinates of k are in the reciprocal axes of the conventional cell.", "The remaining notes are on the crystal's structure and ground state.", "r²SCAN's large moments can open a gap in a chalcogenide or pnictide of Fe, Co or Ni that is really a metal, as FeSe is, though a real gap may also be over twice as wide.", "r²SCAN+rVV10 can choose the wrong magnetic order, or give one to a crystal that really has none."], "caution": "Some of these results are doubtful; see the notes after them.", "structure": {"cell": {"a": 4.272, "b": 13.81, "c": 10.954}, "sites": [["Ba", "4c", 0, 0.2597, 0.25], ["Ca", "4a", 0, 0, 0], ["Fe", "4c", 0, 0.5378, 0.25], ["Se", "4c", 0, 0.9368, 0.25], ["Se", "8f", 0, 0.3622, 0.5688]], "relaxed_in": "r²SCAN+rVV10", "starting_structure": "a calculated one from the Open Quantum Materials Database"}, "values": {"refractive_index_at_long_wavelengths": 2.3, "electronic_permittivity": 5.28, "refractive_index_at_589_nm": 2.46, "refractive_index_at_589_nm_by_polarisation": {"along a": 2.47, "along b": 2.52, "along c": 2.4}, "birefringence_at_long_wavelengths": 0.021, "birefringence_at_589_nm": 0.112, "abbe_number": null, "onset_of_direct_absorption_at_1_per_μm_eV": 2.5, "onset_above_band_gap_eV": 0.07, "onset_of_direct_absorption_at_10_per_μm_eV": 2.51, "direct_absorption_at_589_nm_per_μm": 0, "efficiency_of_an_ideal_solar_cell_0.5_μm_thick_by_direct_absorption_percent": 10.4}, "ground_state": {"method": "r²SCAN+rVV10", "program": "dft", "energy_above_hull_meV_per_atom": 54, "magnetic_order": "antiferromagnetic"}, "notes_on_the_results": {"notes": ["Every transition is moved up by 1.69 eV, which makes the least direct gap 2.50 eV, as in HSE06. The band gap in HSE06 is 2.43 eV, and without phonons nothing is absorbed between the two.", "The transition across r²SCAN+rVV10's least direct gap, at the zone-boundary point k = (0, 1, 0.5), is weak: its Kane energy 2|p|²/m is 0.20 eV, as a mean over polarisations (0.00 along a, 0.61 along b and 0.00 along c). No transition at that point up to 3.0 eV higher has a mean Kane energy of 1 eV. But absorption is strong just above that gap, so the transition across the least direct gap doesn't describe the edge.", "Some polarisation reaches 1 per μm at 2.50 eV, and each has done so by 3.23 eV. But they don't all reach it at once until 3.44 eV. By axis, it is first reached at 2.50 eV along a, 2.50 eV along b and 3.22 eV along c.", "Up to 9 eV, the mean ε₂, smoothed by 0.1 eV, has peaks of 1.5 at 2.6 eV, 3.8 at 4.7 eV and 7.9 at 7.2 eV.", "The mean index rises by 0.1459 from 656 to 486 nm, for an Abbe number of 10.1, which doesn't count, since the crystal absorbs at or near those wavelengths.", "Sunlight (AM1.5G) offers 7.1 mA/cm² above the band gap of 2.43 eV, of which a film 500 nm thick on a mirror, with no reflection at its front, absorbs 5.3 by direct transitions. With only the radiative loss of a perfect absorber with that gap, a film's efficiency would be 10.4%. That is as uncertain as the absorption near the edge.", "The shift exceeds the gap that it corrects, so the strength of the absorption near the edge is uncertain. Where that absorption is strong, the index is uncertain too, even at long wavelengths. In a magnet one shift for all transitions is crude, and those within an ion's own shell, which colour many such crystals, are missing."]}, "run_times": {"this_property": ["HSE06 single point with band energies (12 atoms, 24 k-points, bands at 4 k-points, spin-polarised): 90 s on 16 vCPUs (AMD EPYC).", "r²SCAN+rVV10 single point with independent-particle optics (12 atoms, 144 k-points, 173 bands, k·p interpolation between the k-points, spin-polarised): 1.7 min on 16 vCPUs (AMD EPYC).", "r²SCAN+rVV10 single point with independent-particle optics (12 atoms, 144 k-points, 1 k-point for the optics, 49 empty bands, spin-polarised): 73 s on 16 vCPUs (AMD EPYC).", "Together these used 70 vCPU-minutes."]}}